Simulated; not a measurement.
{"series": "On fluorinated β-Ga₂O₃(010), with 11.6 F per nm², HL hands one L to one Ga atom, and leaves with one of the surface's halogen atoms", "what_changes": "the ligand L", "about": "These values are gathered from the members' own records, and the series may have further members that aren't given here. A pair of members is compared in the methods that have both. The methods disagree on it if two put it in opposite orders, each by more than any stated margin, and it's otherwise too close to tell if one is within that margin. Signs are counted likewise. A percentage is null where the mean size is within the margin. Agreement between methods doesn't show that they're right.", "quantities": [{"quantity": "the barrier from the lowest earlier minimum on the surface to the saddle, in eV", "methods_and_checks": ["A model of a step in thermal atomic layer etching. Materials and reagents are varied systematically, so this pair needn't be a known or workable etch. A star marks what is bound to the surface. Each gas is the one written molecule, though some would condense or form dimers, as those of Al and Ga do strongly. Plane-wave PAW DFT on slabs in the DFT code, with no zero-point terms. A learned potential proposed the structures, r²SCAN+rVV10 converged them, and any other method is a single point on those. This sort missed our check against the temperatures at which chlorosilanes begin to exchange Cl for F on fluoride powders, which tests only an order. Over 14 cases, the path's highest point over the free reagent in r²SCAN+rVV10 put 16 of 22 like pairs (73%) in the measured order, where the mark was 75% and chance gives 50%. No other reagent or sort of surface was tested. Si(CH₃)₄, which doesn't react, lay above SiCl₄ on 5 of the 5 fluorides that have both values, where the mark was 5 of 6. No single step's measured barrier was found. RPBE has no dispersion term, so can put a state that dispersion binds, as it does a large adsorbed molecule, far too high. The methods' agreement is therefore also counted without it. A search with twice the effort and another seed led DFT to a highest saddle or a product over 0.1 eV lower in 8 of 28 repeated cases (by up to 1.19 eV), and to another sort of outcome in 3. On bare oxides alone, it found a lower one in 4 of 7. "], "members": [{"member": "Br", "note": "F* + HBr → Br* + HF. H goes to a bridging F of the same Ga atom. It's on the prepared surface, which can rebuild to a lower form. Its own record lists a doubt. It counts from the gas bound at another site.", "r²SCAN+rVV10": 0.12, "HSE06-D3(BJ)": 0.09, "rev-vdW-DF2": 0.12, "RPBE": 0.14, "ωB97M-V": 0.16}, {"member": "Cl", "note": "F* + HCl → Cl* + HF. H goes to a bridging F of the same Ga atom. The H–F bond is already made at the path's start, and its forming may have a barrier. In r²SCAN+rVV10 this path's own products lie 0.4 eV above the saddle. It's on the prepared surface, which can rebuild to a lower form. Its path's highest saddle is another motion's."}, {"member": "HCOO", "note": "F* + HCOOH → HCOO* + HF. H goes to a terminal F that isn't bonded to that Ga atom. It's on the prepared surface, which can rebuild to a lower form. Its own record lists a doubt. It counts from the gas bound at another site.", "r²SCAN+rVV10": 0.76, "HSE06-D3(BJ)": 0.76, "rev-vdW-DF2": 0.77, "RPBE": 0.72, "ωB97M-V": 0.87}, {"member": "I", "note": "F* + HI → I* + HF. H goes to a terminal F that isn't bonded to that Ga atom. The H–F bond is already made at the path's start, and its forming may have a barrier. In r²SCAN+rVV10 this path's own products lie 0.3 eV above the saddle. Once the gas had left, the ligand moved to another atom. It's on the prepared surface, which can rebuild to a lower form. Only a later part of the step has a saddle."}, {"member": "OCH₃", "note": "F* + CH₃OH → OCH₃* + HF. H goes to a bridging F of the same Ga atom. In r²SCAN+rVV10 this path's own products lie 0.5 eV above the saddle. It's on the prepared surface, which can rebuild to a lower form.", "r²SCAN+rVV10": 1.18, "HSE06-D3(BJ)": 1.18, "rev-vdW-DF2": 1.09, "RPBE": 1.11, "ωB97M-V": 1.16}, {"member": "acac", "note": "F* + Hacac → acac* + HF. acac is acetylacetonate. H goes to a terminal F that isn't bonded to that Ga atom. In r²SCAN+rVV10 this path's own products lie 0.3 eV above the saddle. It's on the prepared surface, which can rebuild to a lower form. Its path's highest saddle is another motion's."}, {"member": "hfac", "note": "F* + Hhfac → hfac* + HF. hfac is hexafluoroacetylacetonate. H goes to a terminal F that isn't bonded to that Ga atom. In r²SCAN+rVV10 this path's own products lie 0.3 eV above the saddle. It's on the prepared surface, which can rebuild to a lower form. Its own record lists a doubt.", "r²SCAN+rVV10": 0.68, "HSE06-D3(BJ)": 0.76, "rev-vdW-DF2": 0.74, "RPBE": 0.98, "ωB97M-V": 0.75}, {"member": "tfac", "note": "F* + Htfac → tfac* + HF. tfac is trifluoroacetylacetonate. H goes to a terminal F that isn't bonded to that Ga atom. It's on the prepared surface, which can rebuild to a lower form. No path was found."}], "agreement": {"margin": 0.03, "all methods but RPBE": {"on_each_member's_sign": {"agree": 4, "disagree": 0}, "on_each_pair's_order": {"agree": 5, "disagree": 0, "too_close_to_tell": 1}}, "all methods": {"on_each_member's_sign": {"agree": 4, "disagree": 0}, "on_each_pair's_order": {"agree": 5, "disagree": 1}}, "HSE06-D3(BJ) against r²SCAN+rVV10": {"on_each_member's_sign": {"agree": 4, "disagree": 0}, "on_each_pair's_order": {"agree": 5, "disagree": 0, "too_close_to_tell": 1}, "mean_difference": 0.0125, "mean_absolute_difference_as_percent_of_the_mean_size": 4.0, "mean_absolute_difference_in_changes_between_members_as_percent_of_their_mean_size": 10.1}, "rev-vdW-DF2 against r²SCAN+rVV10": {"on_each_member's_sign": {"agree": 4, "disagree": 0}, "on_each_pair's_order": {"agree": 5, "disagree": 0, "too_close_to_tell": 1}, "mean_difference": -0.005, "mean_absolute_difference_as_percent_of_the_mean_size": 5.8, "mean_absolute_difference_in_changes_between_members_as_percent_of_their_mean_size": 14.1}, "ωB97M-V against r²SCAN+rVV10": {"on_each_member's_sign": {"agree": 4, "disagree": 0}, "on_each_pair's_order": {"agree": 6, "disagree": 0}, "mean_difference": 0.05, "mean_absolute_difference_as_percent_of_the_mean_size": 8.8, "mean_absolute_difference_in_changes_between_members_as_percent_of_their_mean_size": 12.9}, "RPBE against r²SCAN+rVV10": {"on_each_member's_sign": {"agree": 4, "disagree": 0}, "on_each_pair's_order": {"agree": 5, "disagree": 1}, "mean_difference": 0.0525, "mean_absolute_difference_as_percent_of_the_mean_size": 15.7, "mean_absolute_difference_in_changes_between_members_as_percent_of_their_mean_size": 35.9}}}, {"quantity": "the largest rise on the whole way from the reactants to the products, any desorption included, in eV", "methods_and_checks": ["A model of a step in thermal atomic layer etching. Materials and reagents are varied systematically, so this pair needn't be a known or workable etch. A star marks what is bound to the surface. Each gas is the one written molecule, though some would condense or form dimers, as those of Al and Ga do strongly. Plane-wave PAW DFT on slabs in the DFT code, with no zero-point terms. A learned potential proposed the structures, r²SCAN+rVV10 converged them, and any other method is a single point on those. This sort missed our check against the temperatures at which chlorosilanes begin to exchange Cl for F on fluoride powders, which tests only an order. Over 14 cases, the path's highest point over the free reagent in r²SCAN+rVV10 put 16 of 22 like pairs (73%) in the measured order, where the mark was 75% and chance gives 50%. No other reagent or sort of surface was tested. Si(CH₃)₄, which doesn't react, lay above SiCl₄ on 5 of the 5 fluorides that have both values, where the mark was 5 of 6. No single step's measured barrier was found. RPBE has no dispersion term, so can put a state that dispersion binds, as it does a large adsorbed molecule, far too high. The methods' agreement is therefore also counted without it. A search with twice the effort and another seed led DFT to a highest saddle or a product over 0.1 eV lower in 8 of 28 repeated cases (by up to 1.19 eV), and to another sort of outcome in 3. On bare oxides alone, it found a lower one in 4 of 7. "], "members": [{"member": "Br", "note": "F* + HBr → Br* + HF. H goes to a bridging F of the same Ga atom. It's on the prepared surface, which can rebuild to a lower form. Its own record lists a doubt.", "r²SCAN+rVV10": 1.07, "HSE06-D3(BJ)": 0.89, "rev-vdW-DF2": 0.84, "RPBE": 0.42, "ωB97M-V": 0.94}, {"member": "Cl", "note": "F* + HCl → Cl* + HF. H goes to a bridging F of the same Ga atom. The H–F bond is already made at the path's start, and its forming may have a barrier. In r²SCAN+rVV10 this path's own products lie 0.4 eV above the saddle. It's on the prepared surface, which can rebuild to a lower form. Only a later part of the step has a saddle."}, {"member": "HCOO", "note": "F* + HCOOH → HCOO* + HF. H goes to a terminal F that isn't bonded to that Ga atom. It's on the prepared surface, which can rebuild to a lower form. In r²SCAN+rVV10 it is the leaving molecule's desorption (with any later settling of the surface), after the exchange, from the most strongly bound state that a separate search found, into which no path was calculated. Along the path alone it's 0.91 eV. Its own record lists a doubt.", "r²SCAN+rVV10": 1.27, "HSE06-D3(BJ)": 1.08, "rev-vdW-DF2": 1.03, "RPBE": 0.72, "ωB97M-V": 1.13}, {"member": "I", "note": "F* + HI → I* + HF. H goes to a terminal F that isn't bonded to that Ga atom. The H–F bond is already made at the path's start, and its forming may have a barrier. In r²SCAN+rVV10 this path's own products lie 0.3 eV above the saddle. Once the gas had left, the ligand moved to another atom. It's on the prepared surface, which can rebuild to a lower form. Only a later part of the step has a saddle."}, {"member": "OCH₃", "note": "F* + CH₃OH → OCH₃* + HF. H goes to a bridging F of the same Ga atom. In r²SCAN+rVV10 this path's own products lie 0.5 eV above the saddle. It's on the prepared surface, which can rebuild to a lower form.", "r²SCAN+rVV10": 1.67, "HSE06-D3(BJ)": 1.48, "rev-vdW-DF2": 1.37, "RPBE": 1.11, "ωB97M-V": 1.55}, {"member": "acac", "note": "F* + Hacac → acac* + HF. acac is acetylacetonate. H goes to a terminal F that isn't bonded to that Ga atom. In r²SCAN+rVV10 this path's own products lie 0.3 eV above the saddle. It's on the prepared surface, which can rebuild to a lower form. Its rise runs up to a product that has a lower form."}, {"member": "hfac", "note": "F* + Hhfac → hfac* + HF. hfac is hexafluoroacetylacetonate. H goes to a terminal F that isn't bonded to that Ga atom. In r²SCAN+rVV10 this path's own products lie 0.3 eV above the saddle. It's on the prepared surface, which can rebuild to a lower form. In r²SCAN+rVV10 it is the leaving molecule's desorption (with any later settling of the surface), after the exchange, from the most strongly bound state that a separate search found, into which no path was calculated. Along the path alone it's 0.94 eV. Its own record lists a doubt.", "r²SCAN+rVV10": 1.1, "HSE06-D3(BJ)": 1.0, "rev-vdW-DF2": 0.84, "RPBE": 0.98, "ωB97M-V": 0.91}, {"member": "tfac", "note": "F* + Htfac → tfac* + HF. tfac is trifluoroacetylacetonate. H goes to a terminal F that isn't bonded to that Ga atom. It's on the prepared surface, which can rebuild to a lower form. No path was found."}], "agreement": {"margin": 0.03, "all methods but RPBE": {"on_each_member's_sign": {"agree": 4, "disagree": 0}, "on_each_pair's_order": {"agree": 5, "disagree": 0, "too_close_to_tell": 1}}, "all methods": {"on_each_member's_sign": {"agree": 4, "disagree": 0}, "on_each_pair's_order": {"agree": 4, "disagree": 1, "too_close_to_tell": 1}}, "HSE06-D3(BJ) against r²SCAN+rVV10": {"on_each_member's_sign": {"agree": 4, "disagree": 0}, "on_each_pair's_order": {"agree": 5, "disagree": 0, "too_close_to_tell": 1}, "mean_difference": -0.165, "mean_absolute_difference_as_percent_of_the_mean_size": 12.9, "mean_absolute_difference_in_changes_between_members_as_percent_of_their_mean_size": 14.2}, "rev-vdW-DF2 against r²SCAN+rVV10": {"on_each_member's_sign": {"agree": 4, "disagree": 0}, "on_each_pair's_order": {"agree": 5, "disagree": 0, "too_close_to_tell": 1}, "mean_difference": -0.258, "mean_absolute_difference_as_percent_of_the_mean_size": 20.2, "mean_absolute_difference_in_changes_between_members_as_percent_of_their_mean_size": 11.7}, "ωB97M-V against r²SCAN+rVV10": {"on_each_member's_sign": {"agree": 4, "disagree": 0}, "on_each_pair's_order": {"agree": 5, "disagree": 0, "too_close_to_tell": 1}, "mean_difference": -0.145, "mean_absolute_difference_as_percent_of_the_mean_size": 11.4, "mean_absolute_difference_in_changes_between_members_as_percent_of_their_mean_size": 11.2}, "RPBE against r²SCAN+rVV10": {"on_each_member's_sign": {"agree": 4, "disagree": 0}, "on_each_pair's_order": {"agree": 4, "disagree": 1, "too_close_to_tell": 1}, "mean_difference": -0.47, "mean_absolute_difference_as_percent_of_the_mean_size": 36.8, "mean_absolute_difference_in_changes_between_members_as_percent_of_their_mean_size": 81.2}}}, {"quantity": "the saddle's energy from the gas, in eV", "methods_and_checks": ["A model of a step in thermal atomic layer etching. Materials and reagents are varied systematically, so this pair needn't be a known or workable etch. A star marks what is bound to the surface. Each gas is the one written molecule, though some would condense or form dimers, as those of Al and Ga do strongly. Plane-wave PAW DFT on slabs in the DFT code, with no zero-point terms. A learned potential proposed the structures, r²SCAN+rVV10 converged them, and any other method is a single point on those. This sort missed our check against the temperatures at which chlorosilanes begin to exchange Cl for F on fluoride powders, which tests only an order. Over 14 cases, the path's highest point over the free reagent in r²SCAN+rVV10 put 16 of 22 like pairs (73%) in the measured order, where the mark was 75% and chance gives 50%. No other reagent or sort of surface was tested. Si(CH₃)₄, which doesn't react, lay above SiCl₄ on 5 of the 5 fluorides that have both values, where the mark was 5 of 6. No single step's measured barrier was found. RPBE has no dispersion term, so can put a state that dispersion binds, as it does a large adsorbed molecule, far too high. The methods' agreement is therefore also counted without it. A search with twice the effort and another seed led DFT to a highest saddle or a product over 0.1 eV lower in 8 of 28 repeated cases (by up to 1.19 eV), and to another sort of outcome in 3. On bare oxides alone, it found a lower one in 4 of 7. "], "members": [{"member": "Br", "note": "F* + HBr → Br* + HF. H goes to a bridging F of the same Ga atom. It's on the prepared surface, which can rebuild to a lower form. Its own record lists a doubt.", "r²SCAN+rVV10": -0.62, "HSE06-D3(BJ)": -0.62, "rev-vdW-DF2": -0.48, "RPBE": 0.0, "ωB97M-V": -0.5}, {"member": "Cl", "note": "F* + HCl → Cl* + HF. H goes to a bridging F of the same Ga atom. The H–F bond is already made at the path's start, and its forming may have a barrier. In r²SCAN+rVV10 this path's own products lie 0.4 eV above the saddle. It's on the prepared surface, which can rebuild to a lower form. Its path's highest saddle is another motion's."}, {"member": "HCOO", "note": "F* + HCOOH → HCOO* + HF. H goes to a terminal F that isn't bonded to that Ga atom. It's on the prepared surface, which can rebuild to a lower form. Its own record lists a doubt.", "r²SCAN+rVV10": -0.92, "HSE06-D3(BJ)": -0.75, "rev-vdW-DF2": -0.65, "RPBE": 0.08, "ωB97M-V": -0.76}, {"member": "I", "note": "F* + HI → I* + HF. H goes to a terminal F that isn't bonded to that Ga atom. The H–F bond is already made at the path's start, and its forming may have a barrier. In r²SCAN+rVV10 this path's own products lie 0.3 eV above the saddle. Once the gas had left, the ligand moved to another atom. It's on the prepared surface, which can rebuild to a lower form. Only a later part of the step has a saddle."}, {"member": "OCH₃", "note": "F* + CH₃OH → OCH₃* + HF. H goes to a bridging F of the same Ga atom. In r²SCAN+rVV10 this path's own products lie 0.5 eV above the saddle. It's on the prepared surface, which can rebuild to a lower form.", "r²SCAN+rVV10": -0.67, "HSE06-D3(BJ)": -0.52, "rev-vdW-DF2": -0.51, "RPBE": 0.18, "ωB97M-V": -0.61}, {"member": "acac", "note": "F* + Hacac → acac* + HF. acac is acetylacetonate. H goes to a terminal F that isn't bonded to that Ga atom. In r²SCAN+rVV10 this path's own products lie 0.3 eV above the saddle. It's on the prepared surface, which can rebuild to a lower form. Its path's highest saddle is another motion's."}, {"member": "hfac", "note": "F* + Hhfac → hfac* + HF. hfac is hexafluoroacetylacetonate. H goes to a terminal F that isn't bonded to that Ga atom. In r²SCAN+rVV10 this path's own products lie 0.3 eV above the saddle. It's on the prepared surface, which can rebuild to a lower form. Its own record lists a doubt.", "r²SCAN+rVV10": -0.82, "HSE06-D3(BJ)": -0.5, "rev-vdW-DF2": -0.37, "RPBE": 0.95, "ωB97M-V": -0.68}, {"member": "tfac", "note": "F* + Htfac → tfac* + HF. tfac is trifluoroacetylacetonate. H goes to a terminal F that isn't bonded to that Ga atom. It's on the prepared surface, which can rebuild to a lower form. No path was found."}], "agreement": {"margin": 0.03, "all methods but RPBE": {"on_each_member's_sign": {"agree": 4, "disagree": 0}, "on_each_pair's_order": {"agree": 3, "disagree": 3}}, "all methods": {"on_each_member's_sign": {"agree": 0, "disagree": 3, "too_close_to_tell": 1}, "on_each_pair's_order": {"agree": 2, "disagree": 4}}, "HSE06-D3(BJ) against r²SCAN+rVV10": {"on_each_member's_sign": {"agree": 4, "disagree": 0}, "on_each_pair's_order": {"agree": 3, "disagree": 2, "too_close_to_tell": 1}, "mean_difference": 0.16, "mean_absolute_difference_as_percent_of_the_mean_size": 21.1, "mean_absolute_difference_in_changes_between_members_as_percent_of_their_mean_size": 93.3}, "rev-vdW-DF2 against r²SCAN+rVV10": {"on_each_member's_sign": {"agree": 4, "disagree": 0}, "on_each_pair's_order": {"agree": 3, "disagree": 2, "too_close_to_tell": 1}, "mean_difference": 0.255, "mean_absolute_difference_as_percent_of_the_mean_size": 33.7, "mean_absolute_difference_in_changes_between_members_as_percent_of_their_mean_size": 99.0}, "ωB97M-V against r²SCAN+rVV10": {"on_each_member's_sign": {"agree": 4, "disagree": 0}, "on_each_pair's_order": {"agree": 6, "disagree": 0}, "mean_difference": 0.12, "mean_absolute_difference_as_percent_of_the_mean_size": 15.8, "mean_absolute_difference_in_changes_between_members_as_percent_of_their_mean_size": 30.5}, "RPBE against r²SCAN+rVV10": {"on_each_member's_sign": {"agree": 0, "disagree": 3, "too_close_to_tell": 1}, "on_each_pair's_order": {"agree": 2, "disagree": 4}, "mean_difference": 1.06, "mean_absolute_difference_as_percent_of_the_mean_size": 139.9, "mean_absolute_difference_in_changes_between_members_as_percent_of_their_mean_size": 342.9}}}, {"quantity": "the adsorption energy, in eV", "methods_and_checks": ["A model of a step in thermal atomic layer etching. Materials and reagents are varied systematically, so this pair needn't be a known or workable etch. A star marks what is bound to the surface. Each gas is the one written molecule, though some would condense or form dimers, as those of Al and Ga do strongly. Plane-wave PAW DFT on slabs in the DFT code, with no zero-point terms. A learned potential proposed the structures, r²SCAN+rVV10 converged them, and any other method is a single point on those. This sort missed our check against the temperatures at which chlorosilanes begin to exchange Cl for F on fluoride powders, which tests only an order. Over 14 cases, the path's highest point over the free reagent in r²SCAN+rVV10 put 16 of 22 like pairs (73%) in the measured order, where the mark was 75% and chance gives 50%. No other reagent or sort of surface was tested. Si(CH₃)₄, which doesn't react, lay above SiCl₄ on 5 of the 5 fluorides that have both values, where the mark was 5 of 6. No single step's measured barrier was found. RPBE has no dispersion term, so can put a state that dispersion binds, as it does a large adsorbed molecule, far too high. The methods' agreement is therefore also counted without it. A search with twice the effort and another seed led DFT to a highest saddle or a product over 0.1 eV lower in 8 of 28 repeated cases (by up to 1.19 eV), and to another sort of outcome in 3. On bare oxides alone, it found a lower one in 4 of 7. "], "members": [{"member": "Br", "note": "F* + HBr → Br* + HF. It's on the prepared surface, which can rebuild to a lower form. Its own record lists a doubt.", "r²SCAN+rVV10": -0.74, "HSE06-D3(BJ)": -0.67, "rev-vdW-DF2": -0.6, "RPBE": 0.01, "ωB97M-V": -0.66}, {"member": "Cl", "note": "No reliable value was found."}, {"member": "HCOO", "note": "F* + HCOOH → HCOO* + HF. It's on the prepared surface, which can rebuild to a lower form. Its own record lists a doubt.", "r²SCAN+rVV10": -1.68, "HSE06-D3(BJ)": -1.51, "rev-vdW-DF2": -1.42, "RPBE": -0.64, "ωB97M-V": -1.64}, {"member": "I", "note": "F* + HI → I* + HF. Once the gas had left, the ligand moved to another atom. It's on the prepared surface, which can rebuild to a lower form. Its own record lists a doubt. Its path starts with one bond already parted, for which no saddle was located.", "r²SCAN+rVV10": -0.77, "HSE06-D3(BJ)": -0.77, "rev-vdW-DF2": -0.67, "RPBE": -0.16, "ωB97M-V": -0.68}, {"member": "OCH₃", "note": "F* + CH₃OH → OCH₃* + HF. It's on the prepared surface, which can rebuild to a lower form.", "r²SCAN+rVV10": -1.84, "HSE06-D3(BJ)": -1.7, "rev-vdW-DF2": -1.6, "RPBE": -0.93, "ωB97M-V": -1.76}, {"member": "acac", "note": "F* + Hacac → acac* + HF. acac is acetylacetonate. It's on the prepared surface, which can rebuild to a lower form. Its own record lists a doubt.", "r²SCAN+rVV10": -2.06, "HSE06-D3(BJ)": -1.88, "rev-vdW-DF2": -1.69, "RPBE": -0.44, "ωB97M-V": -2.05}, {"member": "hfac", "note": "F* + Hhfac → hfac* + HF. hfac is hexafluoroacetylacetonate. It's on the prepared surface, which can rebuild to a lower form. Its own record lists a doubt.", "r²SCAN+rVV10": -1.5, "HSE06-D3(BJ)": -1.26, "rev-vdW-DF2": -1.11, "RPBE": -0.03, "ωB97M-V": -1.43}, {"member": "tfac", "note": "F* + Htfac → tfac* + HF. tfac is trifluoroacetylacetonate. It's on the prepared surface, which can rebuild to a lower form.", "r²SCAN+rVV10": -1.81, "HSE06-D3(BJ)": -1.59, "rev-vdW-DF2": -1.42, "RPBE": -0.14, "ωB97M-V": -1.8}], "agreement": {"margin": 0.03, "all methods but RPBE": {"on_each_member's_sign": {"agree": 7, "disagree": 0}, "on_each_pair's_order": {"agree": 18, "disagree": 1, "too_close_to_tell": 2}}, "all methods": {"on_each_member's_sign": {"agree": 5, "disagree": 0, "too_close_to_tell": 2}, "on_each_pair's_order": {"agree": 14, "disagree": 5, "too_close_to_tell": 2}}, "HSE06-D3(BJ) against r²SCAN+rVV10": {"on_each_member's_sign": {"agree": 7, "disagree": 0}, "on_each_pair's_order": {"agree": 19, "disagree": 0, "too_close_to_tell": 2}, "mean_difference": 0.146, "mean_absolute_difference_as_percent_of_the_mean_size": 9.8, "mean_absolute_difference_in_changes_between_members_as_percent_of_their_mean_size": 16.5}, "rev-vdW-DF2 against r²SCAN+rVV10": {"on_each_member's_sign": {"agree": 7, "disagree": 0}, "on_each_pair's_order": {"agree": 18, "disagree": 0, "too_close_to_tell": 3}, "mean_difference": 0.27, "mean_absolute_difference_as_percent_of_the_mean_size": 18.2, "mean_absolute_difference_in_changes_between_members_as_percent_of_their_mean_size": 23.4}, "ωB97M-V against r²SCAN+rVV10": {"on_each_member's_sign": {"agree": 7, "disagree": 0}, "on_each_pair's_order": {"agree": 19, "disagree": 0, "too_close_to_tell": 2}, "mean_difference": 0.0543, "mean_absolute_difference_as_percent_of_the_mean_size": 3.7, "mean_absolute_difference_in_changes_between_members_as_percent_of_their_mean_size": 6.6}, "RPBE against r²SCAN+rVV10": {"on_each_member's_sign": {"agree": 5, "disagree": 0, "too_close_to_tell": 2}, "on_each_pair's_order": {"agree": 14, "disagree": 4, "too_close_to_tell": 3}, "mean_difference": 1.15, "mean_absolute_difference_as_percent_of_the_mean_size": 77.6, "mean_absolute_difference_in_changes_between_members_as_percent_of_their_mean_size": 85.5}}}, {"quantity": "the reaction energy, in eV", "methods_and_checks": ["A model of a step in thermal atomic layer etching. Materials and reagents are varied systematically, so this pair needn't be a known or workable etch. A star marks what is bound to the surface. Each gas is the one written molecule, though some would condense or form dimers, as those of Al and Ga do strongly. Plane-wave PAW DFT on slabs in the DFT code, with no zero-point terms. A learned potential proposed the structures, r²SCAN+rVV10 converged them, and any other method is a single point on those. This sort missed our check against the temperatures at which chlorosilanes begin to exchange Cl for F on fluoride powders, which tests only an order. Over 14 cases, the path's highest point over the free reagent in r²SCAN+rVV10 put 16 of 22 like pairs (73%) in the measured order, where the mark was 75% and chance gives 50%. No other reagent or sort of surface was tested. Si(CH₃)₄, which doesn't react, lay above SiCl₄ on 5 of the 5 fluorides that have both values, where the mark was 5 of 6. No single step's measured barrier was found. RPBE has no dispersion term, so can put a state that dispersion binds, as it does a large adsorbed molecule, far too high. The methods' agreement is therefore also counted without it. A search with twice the effort and another seed led DFT to a highest saddle or a product over 0.1 eV lower in 8 of 28 repeated cases (by up to 1.19 eV), and to another sort of outcome in 3. On bare oxides alone, it found a lower one in 4 of 7. "], "members": [{"member": "Br", "note": "F* + HBr → Br* + HF. It's on the prepared surface, which can rebuild to a lower form. Its own record lists a doubt.", "r²SCAN+rVV10": -0.59, "HSE06-D3(BJ)": -0.79, "rev-vdW-DF2": -0.59, "RPBE": -0.39, "ωB97M-V": -0.58}, {"member": "Cl", "note": "F* + HCl → Cl* + HF. It's on the prepared surface, which can rebuild to a lower form. Its own record lists a doubt.", "r²SCAN+rVV10": -0.38, "HSE06-D3(BJ)": -0.53, "rev-vdW-DF2": -0.38, "RPBE": -0.22, "ωB97M-V": -0.39}, {"member": "HCOO", "note": "F* + HCOOH → HCOO* + HF. It's on the prepared surface, which can rebuild to a lower form. Its own record lists a doubt.", "r²SCAN+rVV10": -1.06, "HSE06-D3(BJ)": -1.03, "rev-vdW-DF2": -0.89, "RPBE": -0.48, "ωB97M-V": -1.07}, {"member": "I", "note": "F* + HI → I* + HF. It's on the prepared surface, which can rebuild to a lower form. The surface after is in the lowest form that was found with the ligand on that atom, and not the path's own. Its own record lists a doubt.", "r²SCAN+rVV10": -0.74, "rev-vdW-DF2": -0.75, "RPBE": -0.49, "HSE06-D3(BJ)": -1.01, "ωB97M-V": -0.72}, {"member": "OCH₃", "note": "F* + CH₃OH → OCH₃* + HF. It's on the prepared surface, which can rebuild to a lower form.", "r²SCAN+rVV10": -0.18, "HSE06-D3(BJ)": -0.22, "rev-vdW-DF2": -0.23, "RPBE": 0.05, "ωB97M-V": -0.21}, {"member": "acac", "note": "F* + Hacac → acac* + HF. acac is acetylacetonate. It's on the prepared surface, which can rebuild to a lower form. The surface after is in the lowest form that was found with the ligand on that atom, and not the path's own. Its own record lists a doubt. ", "r²SCAN+rVV10": -1.06, "rev-vdW-DF2": -0.87, "RPBE": -0.1, "HSE06-D3(BJ)": -1.08, "ωB97M-V": -1.12}, {"member": "hfac", "note": "F* + Hhfac → hfac* + HF. hfac is hexafluoroacetylacetonate. It's on the prepared surface, which can rebuild to a lower form. The surface after is in the lowest form that was found with the ligand on that atom, and not the path's own. Its own record lists a doubt. ", "r²SCAN+rVV10": -0.73, "rev-vdW-DF2": -0.43, "RPBE": 0.51, "HSE06-D3(BJ)": -0.59, "ωB97M-V": -0.74}, {"member": "tfac", "note": "F* + Htfac → tfac* + HF. tfac is trifluoroacetylacetonate. It's on the prepared surface, which can rebuild to a lower form. The surface after is in the lowest form that was found with the ligand on that atom, and not the path's own.", "r²SCAN+rVV10": -0.88, "rev-vdW-DF2": -0.59, "RPBE": 0.31, "HSE06-D3(BJ)": -0.79, "ωB97M-V": -0.93}], "agreement": {"margin": 0.03, "all methods but RPBE": {"on_each_member's_sign": {"agree": 8, "disagree": 0}, "on_each_pair's_order": {"agree": 22, "disagree": 2, "too_close_to_tell": 4}}, "all methods": {"on_each_member's_sign": {"agree": 5, "disagree": 3}, "on_each_pair's_order": {"agree": 15, "disagree": 11, "too_close_to_tell": 2}}, "HSE06-D3(BJ) against r²SCAN+rVV10": {"on_each_member's_sign": {"agree": 8, "disagree": 0}, "on_each_pair's_order": {"agree": 22, "disagree": 2, "too_close_to_tell": 4}, "mean_difference": -0.0525, "mean_absolute_difference_as_percent_of_the_mean_size": 16.7, "mean_absolute_difference_in_changes_between_members_as_percent_of_their_mean_size": 46.7}, "rev-vdW-DF2 against r²SCAN+rVV10": {"on_each_member's_sign": {"agree": 8, "disagree": 0}, "on_each_pair's_order": {"agree": 23, "disagree": 2, "too_close_to_tell": 3}, "mean_difference": 0.111, "mean_absolute_difference_as_percent_of_the_mean_size": 18.0, "mean_absolute_difference_in_changes_between_members_as_percent_of_their_mean_size": 44.9}, "ωB97M-V against r²SCAN+rVV10": {"on_each_member's_sign": {"agree": 8, "disagree": 0}, "on_each_pair's_order": {"agree": 26, "disagree": 0, "too_close_to_tell": 2}, "mean_difference": -0.0175, "mean_absolute_difference_as_percent_of_the_mean_size": 3.6, "mean_absolute_difference_in_changes_between_members_as_percent_of_their_mean_size": 8.8}, "RPBE against r²SCAN+rVV10": {"on_each_member's_sign": {"agree": 5, "disagree": 3}, "on_each_pair's_order": {"agree": 15, "disagree": 10, "too_close_to_tell": 3}, "mean_difference": 0.601, "mean_absolute_difference_as_percent_of_the_mean_size": 85.6, "mean_absolute_difference_in_changes_between_members_as_percent_of_their_mean_size": 144.0}}}]}